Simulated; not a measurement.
{"formula": "Zr2Ni", "space_group": "I4/mcm", "property": "the elastic constants, and the bulk, shear and Young's moduli", "method": {"name": "small strains, starting from the crystal as relaxed in PBE", "program": "our DFT code", "run_in": "PBE", "as_run": ["Our DFT code strained the relaxed crystal, in PBE."], "in_general": "The cell is strained slightly along each independent direction, its atoms are relaxed, and the elastic constants are read from the stresses, in the ground state's own method and magnetic order. The moduli are Hill's means for a dense polycrystal at 0 K. They say how a perfect crystal gives at first, and nothing of when it yields or breaks. Our DFT code, VASP or ABINIT gives the forces and stresses, and our own scripts fit the constants to them. Outside our DFT code they also relax the atoms, and they correct VASP's stress for its cutoff."}, "notes": ["Our DFT code strained the relaxed crystal, in PBE."], "caution": "Some of these results are doubtful; see the notes after them.", "values": {"bulk_modulus_in_GPa": 120, "shear_modulus_in_GPa": 20, "Young's_modulus_in_GPa": 56}, "structure": {"cell": {"a": 6.505, "c": 5.235}, "sites": [["Zr", "8h", 0.1633, 0.6633, 0], ["Ni", "4a", 0, 0, 0.25]], "relaxed_in": "PBE", "starting_structure": "a measured one from the Crystallography Open Database"}, "notes_on_the_results": {"notes": ["Elastic constants in GPa (atoms relaxed under strains of about 2%, x along a and y in the plane of a and b): C₁₁ = 160, C₁₂ = 125, C₁₃ = 88.2, C₃₃ = 159, C₄₄ = 23.5, C₆₆ = 7.4.", "A polycrystal, by Hill's mean: bulk modulus 120 GPa, shear modulus 19.7 GPa, Young's modulus 56.1 GPa, Poisson's ratio 0.42. The crystal is so anisotropic that the mean is only a rough guide, since Reuss's and Voigt's bounds put the shear modulus between 16.6 and 22.8 GPa."]}, "run_times": {"this_calculation": ["Our DFT code, PBE relaxation in a fixed cell for the elastic constants, 4 runs (6 atoms, 13×13×13 k-mesh): from 34 s to 1.7 min (both of those: 5 steps) on 16 vCPUs (Intel Xeon), summing to 4.1 min."]}}